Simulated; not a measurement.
{"formula": "Li4CaB10O16(OH)4", "space_group": "Pnc2", "property": "point defect", "of": {"defect": "N on O's site", "site": ["O", "4c", 0.0665, 0.1811, 0.1611]}, "method": {"name": "r²SCAN supercell at one k-point, searched from several starting structures in PBEsol, corrected for its size, and set against HSE06's band edges", "program": "VASP 6.6.1, with our DFT code for the band edges and the permittivity, and pydefect 0.10.1 for the correction", "known_error": "Twenty-four acceptors' levels were 0.26 eV from measured ones on average, and mostly too deep; formation energies were 0.5 eV off for Schottky and Frenkel pairs, nearly all in halides, and a like calculation of neutral oxygen vacancies was 0.8 eV off."}, "notes": ["Only the nearest neighbours are listed, so longer bonds may be left out.", "The remaining notes are on the crystal's structure and ground state.", "The gap in r²SCAN is typically 20 to 30% too narrow, by our tests."], "caution": "Some of these results are doubtful; see the notes after them.", "values": {"stable_charges": null, "transition_levels": null, "formation_energy_with_fermi_level_at_valence_band_top_eV": null, "formation_energy_with_fermi_level_in_mid_gap_eV": null}, "structure": {"cell": {"a": 8.284, "b": 8.793, "c": 9.335}, "sites": [["Li", "4c", 0.1767, 0.057, 0], ["Li", "4c", 0.3246, 0.5464, 0.1907], ["Ca", "2a", 0, 0, 0.372], ["H", "4c", 0.3194, 0.1211, 0.3649], ["H", "4c", 0.3147, 0.6475, 0.7686], ["B", "2a", 0, 0, 0.7206], ["B", "2b", 0.5, 0, 0.9676], ["B", "4c", 0.0714, 0.7484, 0.608], ["B", "4c", 0.1821, 0.225, 0.752], ["B", "4c", 0.3165, 0.7231, 0.4516], ["B", "4c", 0.4304, 0.2399, 0.0945], ["O", "4c", 0.0665, 0.1811, 0.1611], ["O", "4c", 0.0976, 0.5976, 0.1191], ["O", "4c", 0.1016, 0.0932, 0.8077], ["O", "4c", 0.1779, 0.6606, 0.5354], ["O", "4c", 0.2193, 0.1753, 0.3747], ["O", "4c", 0.2441, 0.6685, 0.8481], ["O", "4c", 0.3257, 0.1752, 0.6744], ["O", "4c", 0.3944, 0.0925, 0.0641], ["O", "4c", 0.399, 0.5996, 0.3815], ["O", "4c", 0.4277, 0.6935, 0.051]], "relaxed_in": "r²SCAN", "starting_structure": "a calculated one from the Materials Project"}, "ground_state": {"method": "r²SCAN", "program": "our DFT code", "energy_above_hull_meV_per_atom": 2, "magnetic_order": "none"}, "notes_on_the_results": {"notes": ["Charges from +1 to −1 were calculated, in a supercell of 156 atoms whose images lie 12.1 Å apart. There, at one mean-value k-point, away from Γ, VASP relaxed eleven defect structures with PBEsol, and then, with r²SCAN, the best at each charge that the defect held. A relaxation stops, often at its first step in the second functional, once it is predicted to gain under 4 meV more in the first or 8 meV in the second, and that gain is counted. One that runs out of steps may have up to 50 meV left. The size correction (after Kumagai and Oba) uses a static permittivity of 6.5 to 8.6 by axis. Of three sites it is on the one that is lowest at a charge of −1, by 0.31 and 0.55 eV in PBEsol. Its other charges were started only there, and on another site its levels may differ. Of the ten sites that O has, only three were calculated.", "The band edges are HSE06's, by our DFT code, 6.9 eV apart. Aligned by the mean electrostatic potential, HSE06's valence-band top lies 0.86 eV below r²SCAN's, and its conduction-band bottom 0.39 eV above r²SCAN's, whose gap is 5.60 eV with the supercell's settings. Unless it is said below, a deep level stays put while those edges move, so its depth changes by that edge's shift.", "The defect's levels aren't settled, since at a charge of +1 a run didn't finish or didn't settle.", "The study goes on without counting those runs of the defect, so none of the numbers below is settled. As the Fermi level rises through the gap, the defect's charge goes from +1 to 0, then −1. (+1/0) lies 0.22 eV above the valence-band top and 6.63 eV below the conduction-band bottom. (0/−1) lies 2.48 eV above the valence-band top and 4.38 eV below the conduction-band bottom. A missing state could only deepen the acceptor level.", "At a charge of −1, it has 2 B at 1.38 to 1.48 Å and 1 Li at 1.99 Å, where O had 2 B at 1.38 to 1.52 Å and 1 Li at 2.07 Å. At a charge of 0, with one unpaired electron and 69% of the atoms' spin on one N, it has 2 B at 1.46 to 1.53 Å and 1 Li at 2.05 Å, where O had 2 B at 1.38 to 1.52 Å and 1 Li at 2.07 Å. At a charge of +1, it has 2 B at 1.46 to 1.51 Å and 1 Li at 2.11 Å, where O had 2 B at 1.38 to 1.52 Å and 1 Li at 2.07 Å.", "Formation energy, not settled: 3.38 eV with the Fermi level in mid-gap (4.11 eV at the valence-band top and −0.04 eV at the conduction-band bottom), under the conditions of growth that favour the defect most, with chemical potentials, counted from the elements at 0 K, of −1.03 eV for N and −1.84 eV for O, in equilibrium with H₂ gas at 1000 K and 1 bar, N₂ gas at 1000 K and 1 bar, solid CaB₃O₅(OH) from the Materials Project and solid CaB₃O₄(OH)₃ from the Materials Project. Where the energy is below zero, the defect would form until it had moved the Fermi level. These energies put the crystal 2 meV per atom above its competing phases of other formulas, which is within the functional's error, so it is taken as level with them, which narrows the chemical potentials' range or fixes them.", "At a charge of 0 the defect can capture an electron from the conduction-band bottom, which frees 4.38 eV. Its luminescence isn't settled, since its levels aren't, so these numbers are only for information. The atoms then move, by 2.6 amu^½ Å in mass-weighted distance, and give 1.55 eV to phonons, so the emission peaks at 2.82 eV. Of that relaxation, 0.48 eV is the correction for the cell's size, mostly for the ions' polarisation beyond it. The motion and its forces are only those within the cell. By the forces that set off that motion, the phonons' mean energy is 111 meV, and so the Huang–Rhys factor is 14. That makes the band 0.98 eV wide at half its height in the cold, and 0.99 eV at 300 K. The two states' parabolas cross 1.3 eV up, which is the classical barrier to capture without light. Any error in HSE06's gap passes into these energies.", "At a charge of +1 at least one starting structure didn't settle, or rearranged the whole cell, and is left out. (+1/0) lies inside r²SCAN's own valence band, and is in the gap only if it really stays put while that edge moves to HSE06's."]}, "run_times": {"this_property": ["Our DFT code, r²SCAN single point (78 atoms, 3×3×3 k-mesh): 28 s on 16 vCPUs (Intel Xeon).", "Our DFT code, HSE06 single point (78 atoms, 8 k-points): 5.0 min on 16 vCPUs (Intel Xeon).", "Our DFT code, r²SCAN single point with band energies (78 atoms, 36 k-points, bands at 4 k-points): 17 s on 16 vCPUs (AMD EPYC).", "Our DFT code, r²SCAN DFPT Γ-point phonons, permittivity and Born charges with their ground state (78 atoms, 3×3×3 k-mesh, further k-points of its own for the field's response): 13 min on 16 vCPUs (Intel Xeon).", "pydefect, finite-size charge corrections, 11 runs: 2 to 3 s each on 4 vCPUs (AMD EPYC), summing to 27 s.", "Its runs, timed or not, include those on the perfect crystal, and any on an element, but not those behind its hull of competing phases."]}}